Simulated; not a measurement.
{"formula": "La4Zn2Ga", "space_group": "R-3m", "property": "electric field gradients and quadrupole couplings", "method": {"name": "r²SCAN", "program": "dft", "known_error": "In our tests on 74 crystals, 83 quadrupole couplings of various elements lay typically 10% from the measured ones, and within 25% four times in five, though small ones can be far off."}, "notes": ["The gradients are for atoms at rest. Vzz is the tensor's principal value of largest size. A coupling is the size of eQVzz/h, for the isotope's tabulated quadrupole moment Q (Stone, IAEA, INDC(NDS)-0833, 2021). A site's number counts its element's sites in the structure's order."], "caution": "Some of these results are doubtful; see the notes after them.", "values": {"sites": {"La1": {"Vzz_1e21_V_per_m2": -9.74, "asymmetry": 0.0, "isotope": "139La", "quadrupole_coupling_size_MHz": 48.5, "highest_NQR_line_MHz": 10.4}, "La2": {"Vzz_1e21_V_per_m2": 6.4, "asymmetry": 0.0, "isotope": "139La", "quadrupole_coupling_size_MHz": 31.9, "highest_NQR_line_MHz": 6.83}, "Zn": {"Vzz_1e21_V_per_m2": -0.04, "asymmetry": 0.0, "isotope": "67Zn", "quadrupole_coupling_size_MHz": 0.126, "highest_NQR_line_MHz": 0.038}, "Ga": {"Vzz_1e21_V_per_m2": -1.94, "asymmetry": 0.0, "Vzz_axis": "along c (towards a neighbouring La)", "isotope": "69Ga", "quadrupole_coupling_size_MHz": 8.02, "highest_NQR_line_MHz": 4.01}}}, "structure": {"cell": {"a": 5.253, "c": 25.424}, "sites": [["La", "6c", 0, 0, 0.1281], ["La", "6c", 0, 0, 0.3801], ["Zn", "6c", 0, 0, 0.2525], ["Ga", "3a", 0, 0, 0]], "relaxed_in": "r²SCAN", "starting_structure": "a calculated one from the Alexandria database"}, "ground_state": {"method": "r²SCAN", "program": "dft", "energy_above_hull_meV_per_atom": 97, "magnetic_order": "none"}, "notes_on_the_results": {"notes": ["By Löwdin's projections, Ga's p orbital along the axis of Vzz holds 0.82 electrons, and the two across it 0.78 each on average. These counts move charge from anions to cations, so they compare only between sites with like neighbours, and to about 0.03 electron. In our tests an imbalance of under 0.2 electron followed the gradient poorly.", "At La1, La2 and Zn, a coarser mesh of k-points may change the gradient by up to a quarter, or by 0.04 × 10²¹ V/m² where it is small."]}, "run_times": {"this_property": ["r²SCAN single point with electric field gradients (7 atoms, 2,048 k-points): 15 s on 16 vCPUs (AMD EPYC).", "r²SCAN single point with electric field gradients (7 atoms, 864 k-points): 28 s on 4 vCPUs (AMD EPYC).", "r²SCAN single point (7 atoms, 500 k-points): 21 s on 4 vCPUs (Intel Xeon).", "Together these used 7.3 vCPU-minutes."]}}